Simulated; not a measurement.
{"formula": "Mo2BC", "space_group": "Cmcm", "property": "sound speeds, the Debye temperature, and rough estimates of the thermal conductivity", "method": {"name": "Christoffel's equation for sound, starting from the crystal as relaxed in r²SCAN+D4", "program": "dft", "run_in": "r²SCAN+D4", "by_quantity": ["Debye temperature, longitudinal speed of sound, transverse speed of sound: r²SCAN+D4, from the elastic constants"], "in_general": "The elastic constants, from strained cells in the ground state's own method, give the speeds and the Debye temperature. Cahill's model gives the conductivity of a glass, and Slack's formula a rough one for the crystal, with no scattering calculated and the anharmonicity guessed from Poisson's ratio. In our test on 51 measured crystals, with r²SCAN's elastic constants, Slack's was typically off by a factor of 2.6, either way. The ground state's own program gives the stresses. Our own scripts fit the elastic constants to them, and apply the published formulas."}, "values": {"longitudinal_sound_speed_of_a_polycrystal_in_km/s": 8.36, "shear_sound_speed_of_a_polycrystal_in_km/s": 4.81, "Debye_mean_of_the_sound_speeds_in_km/s": 5.33, "highest_sound_speed_in_any_direction_in_km/s": 8.84, "lowest_sound_speed_in_any_direction_in_km/s": 4.53, "acoustic_impedance_of_a_polycrystal_in_MRayl": 72.7, "Debye_temperature_from_the_elastic_constants_in_K": 730, "least_lattice_thermal_conductivity_at_300_K_by_Cahill's_model_in_W/(m_K)": 1.53, "lattice_thermal_conductivity_at_300_K_by_Slack's_formula_in_W/(m_K)": null}, "structure": {"cell": {"a": 3.09, "b": 17.354, "c": 3.058}, "sites": [["Mo", "4c", 0, 0.0717, 0.25], ["Mo", "4c", 0, 0.3154, 0.25], ["B", "4c", 0, 0.4715, 0.25], ["C", "4c", 0, 0.1914, 0.25]], "relaxed_in": "r²SCAN+D4", "starting_structure": "a calculated one from the Materials Project"}, "notes_on_the_results": {"notes": ["Sound, from the elastic constants by the DFT code's r²SCAN+D4: in a polycrystal 8.36 km/s lengthwise and 4.81 in shear, from a bulk modulus of 340 GPa, a shear modulus of 201 GPa and a density of 8.70 g/cm³. Its acoustic impedance is 72.7 MRayl.", "The three waves' speeds in km/s are 8.10, 5.62 and 4.64 along a; 8.29, 4.64 and 4.58 along b; 8.30, 5.62 and 4.58 along c. Over all directions they range from 4.53 to 8.84.", "Debye temperature: 730 K, from a mean speed of 5.33 km/s, which is over the single crystal's directions and weights the slowest waves most.", "Cahill's model gives 1.53 W/(m K) at 300 K for the conductivity that its lattice would have as a glass, which is roughly the least that it could have.", "In r²SCAN+D4 it is a metal, whose electrons carry and scatter heat, so Slack's estimate is left out.", "A scan of these strained cells with the program dftd4 found no sharp step in D4."]}, "run_times": {"this_calculation": ["r²SCAN+D4 relaxation in a fixed cell for the elastic constants, 7 runs (8 atoms, 22×22×22 k-mesh): from 2.4 min to 6.8 min (both of those: 5 steps) on 16 vCPUs, summing to 26 min.", "dftd4, D4 dispersion coefficients under strain (8 atoms): 1 s on 4 vCPUs (AMD EPYC).", "Together these used 6.9 vCPU-hours."]}}